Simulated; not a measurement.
{"formula": "BaMoO4", "space_group": "I4_1/a", "property": "the electronic and static permittivities, Born charges and optical vibrations at Γ", "method": {"name": "the dielectric response, starting from the crystal as relaxed in r²SCAN+D3", "program": "our DFT code", "run_in": "r²SCAN+D3", "as_run": ["Our DFT code calculated the response to a field and the vibrations at Γ by perturbation theory in r²SCAN+D3, for the relaxed crystal."], "by_quantity": ["birefringence: r²SCAN+D3, of the electrons alone, at long wavelengths; in size", "refractive index: r²SCAN+D3, of the electrons alone, at long wavelengths"], "in_general": "Perturbation theory gives the electronic permittivity and, except in most magnets, the Born charges. Where it can't take the ground state's functional, another stands in. Harmonic vibrations give the ions' part. Against measurements, r²SCAN's electronic permittivity was typically 5% off (HSE06's 2%), at worst 31% high or 66% low, and the top frequency 3%. Across 120 crystals, r²SCAN's static permittivity was typically 4% off below 20, and 21% above. Our DFT code gives the electrons' response and force constants. A repeat uses VASP. Our own scripts take slopes where runs give only forces or Berry phases, impose symmetry and sum rules, find the modes, and apply Gonze and Lee's formulas."}, "notes": ["Our DFT code calculated the response to a field and the vibrations at Γ by perturbation theory in r²SCAN+D3, for the relaxed crystal."], "values": {"electronic_permittivity": 3.41, "static_permittivity": 9.3, "refractive_index": 1.846, "birefringence": 0.006, "lowest_optical_vibration_at_Γ_in_cm⁻¹": 77, "highest_vibration_at_Γ_without_the_longitudinal_shift_in_cm⁻¹": 910, "highest_vibration_at_Γ_with_the_longitudinal_shift_in_cm⁻¹": 916}, "structure": {"origin_choice": 2, "cell": {"a": 5.595, "c": 12.689}, "sites": [["Ba", "4a", 0, 0.25, 0.125], ["Mo", "4b", 0, 0.25, 0.625], ["O", "16f", 0.1225, 0.0177, 0.7029]], "relaxed_in": "r²SCAN+D3", "starting_structure": "a measured one from the Crystallography Open Database"}, "notes_on_the_results": {"notes": ["Electronic permittivity ε∞, with the ions held: 3.42 in the plane of a and b and 3.39 along c, with a mean of 3.41. Well below the gap and above the vibrations, the mean gives a refractive index of 1.846, and the birefringence is 0.006, with the lower index for a field along c.", "Born charges in e, as means over directions: Ba +3.05, Mo +4.09, O −1.78 (principal values −3.34, −1.15 and −0.86).", "Static permittivity, with the ions free and the cell held: 10.0 in the plane of a and b and 7.80 along c, with a mean of 9.29. Of the 5.88 that the ions add to the mean, 2.53 comes from the vibration at 99 cm⁻¹ (kinetic energy 69% O and 25% Ba), 1.10 from that at 148 cm⁻¹ (49% O, 29% Ba and 22% Mo) and 0.95 from that at 131 cm⁻¹ (53% Ba, 32% Mo and 15% O). The polar vibrations' mean frequency, weighted by what each adds and taken over inverse squares, is 127 cm⁻¹.", "Optical vibrations at Γ, without the longitudinal shift, run from 77 to 910 cm⁻¹, and number 33. The lowest one's kinetic energy is 53% Mo, 25% Ba and 21% O, and the highest one's 100% O. With the field that a long polar wave brings, the highest frequency in any direction is 916 cm⁻¹, and that vibration's kinetic energy is 79% O and 20% Mo."]}, "run_times": {"this_calculation": ["Our DFT code, r²SCAN+D3 DFPT Γ-point phonons, permittivity and Born charges with their ground state (12 atoms, 4×4×4 k-mesh): 9.8 min on 16 vCPUs (Intel Xeon)."]}}